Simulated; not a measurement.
{"formula": "C4H20I8N2O4Sb2", "space_group": "P2_1/c", "property": "spin–orbit splittings at the band edges", "method": {"name": "r²SCAN with spin–orbit coupling", "program": "dft", "known_error": "In our tests on 11 semiconductors with no atom heavier than tellurium, r²SCAN's split-off energies were typically 5% under the measured ones (in Carrier and Wei, arXiv:cond-mat/0403409), while its gaps are usually too narrow, and its spin splittings have had only one test against measurement (Sakano et al., arXiv:1205.3005)."}, "notes": ["The bands, and so the gap, were made self-consistent with spin–orbit coupling, with no atom moved.", "The crystal has an inversion, which with time reversal keeps every level twofold, so no band's spins are split.", "Coordinates of k are in the reciprocal axes of the conventional cell.", "The remaining notes are on the crystal's structure and ground state.", "The gap in r²SCAN+rVV10 is typically 20 to 30% too narrow, by our tests.", "With spin–orbit coupling a gap in r²SCAN+rVV10 is usually too narrow, so it needn't be nearer the real one than the gap without."], "caution": "The crystal's structure or ground state is in some doubt; see the notes after the results.", "values": {"r²SCAN_gap_without_the_coupling_eV": 2.22, "r²SCAN_gap_with_the_coupling_eV": 1.94, "valence_top_at": "Γ", "conduction_bottom_at": "zone-boundary point k = (0, 0.5, 0.5)", "valence_spin_splitting_meV": 0, "valence_spin_splitting_coefficient_α_eV_Å": 0, "conduction_spin_splitting_meV": 0, "conduction_spin_splitting_coefficient_α_eV_Å": 0}, "structure": {"cell": {"a": 7.239, "b": 12.885, "c": 13.917, "beta": 94.2}, "sites": [["N", "4e", 0.0275, 0.0831, 0.0682], ["H", "4e", 0.0247, 0.03, 0.8279], ["H", "4e", 0.0823, 0.1739, 0.9479], ["H", "4e", 0.107, 0.6126, 0.4306], ["H", "4e", 0.1185, 0.1248, 0.1144], ["H", "4e", 0.1725, 0.5535, 0.6063], ["H", "4e", 0.2357, 0.0677, 0.9721], ["H", "4e", 0.3702, 0.2284, 0.1843], ["H", "4e", 0.3831, 0.1172, 0.2234], ["H", "4e", 0.3805, 0.6865, 0.5], ["H", "4e", 0.4323, 0.6284, 0.4105], ["Sb", "4e", 0.2587, 0.519, 0.0894], ["C", "4e", 0.0287, 0.5273, 0.6009], ["C", "4e", 0.0912, 0.0925, 0.969], ["O", "4e", 0.3461, 0.626, 0.4612], ["O", "4e", 0.3569, 0.156, 0.1642], ["I", "4e", 0.0726, 0.6222, 0.9008], ["I", "4e", 0.1215, 0.6811, 0.2039], ["I", "4e", 0.4042, 0.1519, 0.4389], ["I", "4e", 0.4341, 0.0875, 0.7587]], "relaxed_in": "r²SCAN+rVV10", "starting_structure": "a measured one from the Crystallography Open Database"}, "ground_state": {"method": "r²SCAN+rVV10", "program": "dft", "energy_above_hull_meV_per_atom": 46, "magnetic_order": "none"}, "notes_on_the_results": {"notes": ["Without the coupling, neither edge is a threefold level that lies clear of the other bands, so no split-off energy is given.", "The remaining notes are on the crystal's structure and ground state.", "The ground state's band edges weren't searched for again with spin–orbit coupling, so its gap with that may be too wide."]}, "run_times": {"this_property": ["r²SCAN single point, 2 runs (80 atoms): 19 s (8 k-points) and 42 s (45 k-points) on 16 vCPUs (Intel Xeon).", "r²SCAN single point with band energies, 5 runs (80 atoms, 8 k-points): from 37 s (bands at 17 k-points) to 97 s (bands at 57 k-points) on 16 vCPUs (Intel Xeon), summing to 4.7 min.", "r²SCAN+SOC single point with band energies (80 atoms, 8 k-points, with a search for the band edges over many further k-points): 1.8 min on 16 vCPUs (Intel Xeon).", "Together these used 2.0 vCPU-hours."]}}